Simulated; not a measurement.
{"formula": "C22H40N10O8", "space_group": "P-1", "property": "refractive index and optical absorption", "method": {"name": "r²SCAN+rVV10 by independent particles, moved to HSE06's gap, without excitons, local fields, phonons or spin–orbit coupling", "program": "dft", "known_error": "In our tests on three crystals of molecules or rare-gas atoms the refractive index was 6 to 9% too high, partly because their relaxed cells are denser than the measured ones."}, "notes": ["Local fields, which are strong in a molecule or a molecular ion, would lower the index most along its bonds, and can halve the birefringence, though they hardly changed a carbonate's.", "The onsets rest on HSE06's gap, which is too narrow in such crystals, and leave out excitons, which lower a real edge and so take back much of that error, or reverse it. In our two tests, that gap lay 0.3 and 0.4 eV above the measured edge of absorption.", "Coordinates of k are in the reciprocal axes of the conventional cell.", "The remaining notes are on the crystal's structure and ground state.", "In a crystal of molecules, the gap in r²SCAN+rVV10 was typically 35 to 45% narrower than by G₀W₀ in our tests."], "structure": {"cell": {"a": 6.992, "b": 10.692, "c": 10.909, "alpha": 62.63, "beta": 90.14, "gamma": 71.9}, "sites": [["C", "2i", -0.0074, 0.2427, 0.2956], ["C", "2i", 0.0208, 0.6903, 0.8494], ["C", "2i", 0.0579, 0.4321, 0.6994], ["C", "2i", 0.0556, 0.522, 0.5427], ["C", "2i", 0.1545, 0.2637, 0.7571], ["C", "2i", 0.1474, 0.27, 0.0913], ["C", "2i", 0.1771, 0.1366, 0.3815], ["C", "2i", 0.332, 0.1624, 0.1775], ["C", "2i", 0.3461, 0.0961, 0.3229], ["C", "2i", 0.4207, 0.8035, 0.985], ["C", "2i", 0.4671, 0.5617, 0.1659], ["H", "2i", 0.0178, 0.3584, 0.4903], ["H", "2i", 0.0463, 0.862, 0.2876], ["H", "2i", 0.0821, 0.9784, 0.324], ["H", "2i", 0.0968, 0.5426, 0.2773], ["H", "2i", 0.1389, 0.7278, 0.6577], ["H", "2i", 0.1446, 0.4642, 0.7564], ["H", "2i", 0.1637, 0.6072, 0.9173], ["H", "2i", 0.135, 0.3203, -0.0212], ["H", "2i", 0.212, 0.5065, 0.5219], ["H", "2i", 0.1861, 0.0849, 0.4943], ["H", "2i", 0.1806, 0.823, 0.0895], ["H", "2i", 0.1987, 0.9917, 0.962], ["H", "2i", 0.3462, 0.7631, 0.4534], ["H", "2i", 0.4194, 1.0039, 0.8246], ["H", "2i", 0.4287, 0.2709, 0.5682], ["H", "2i", 0.4581, 0.3529, 0.2877], ["H", "2i", 0.4671, 0.5034, 0.3694], ["H", "2i", 0.463, 0.405, 0.1087], ["H", "2i", 0.4891, 0.0111, 0.3888], ["H", "2i", 0.4981, 0.325, 0.7335], ["O", "2i", 0.0565, 0.1819, 0.8297], ["O", "2i", 0.0959, 0.874, 0.364], ["O", "2i", 0.3288, 0.2106, 0.7318], ["O", "2i", 0.4871, 0.702, 0.5043], ["N", "2i", 0.2665, 0.8778, 0.0255], ["N", "2i", 0.4573, 0.4303, 0.1886], ["N", "2i", 0.4555, 0.5912, 0.2729], ["N", "2i", 0.4958, 0.889, 0.8761], ["N", "2i", 0.4945, 0.6543, 0.0385]], "relaxed_in": "r²SCAN+rVV10", "starting_structure": "a measured one from the Crystallography Open Database"}, "values": {"refractive_index_at_long_wavelengths": 1.68, "electronic_permittivity": 2.84, "refractive_index_at_589_nm": 1.72, "refractive_index_at_589_nm_by_polarisation": {"at 37° from b": 1.59, "at 53° from b": 1.73, "at 42° from c": 1.83}, "birefringence_at_long_wavelengths": 0.215, "birefringence_at_589_nm": 0.244, "abbe_number": 27, "onset_of_direct_absorption_at_1_per_μm_eV": 4.91, "onset_above_band_gap_eV": 0.0, "onset_of_direct_absorption_at_10_per_μm_eV": 4.93, "direct_absorption_at_589_nm_per_μm": 0, "efficiency_of_an_ideal_solar_cell_0.5_μm_thick_by_direct_absorption_percent": 0.0}, "ground_state": {"method": "r²SCAN+rVV10", "program": "dft", "energy_above_hull_meV_per_atom": 104, "magnetic_order": "none"}, "notes_on_the_results": {"notes": ["Every transition is moved up by 0.82 eV, which makes the least direct gap 4.91 eV, as in HSE06. That is also its band gap.", "The transition across r²SCAN+rVV10's least direct gap, at the zone-boundary point k = (0, 0, 0.5), is allowed: its Kane energy 2|p|²/m is 1.70 eV, as a mean over polarisations. That is summed over the 2 transitions within about 0.03 eV of the lowest.", "Some polarisation reaches 1 per μm at 4.91 eV, and at 5.33 eV all of them do, a spread of 0.42 eV. The first polarisation lies at 45° from a and the last at 21° from b, 76° apart.", "Up to 12 eV, the mean ε₂, smoothed by 0.1 eV, has peaks of 4.0 at 5.1 eV, 2.6 at 6.2 eV and 1.5 at 7.6 eV.", "The remaining notes are on the crystal's structure and ground state.", "Its volume ends 5% smaller than in the measured structure from which it began. The calculation leaves out thermal and zero-point expansion."]}, "run_times": {"this_property": ["HSE06 single point with band energies (80 atoms, 12 k-points, bands at 7 k-points): 32 s on 32 vCPUs (AMD EPYC).", "r²SCAN+rVV10 single point with independent-particle optics (80 atoms, 36 k-points, 289 bands, k·p interpolation between the k-points): 85 s on 16 vCPUs (Intel Xeon).", "r²SCAN+rVV10 single point with independent-particle optics (80 atoms, 36 k-points, 1 k-point for the optics, 115 empty bands): 30 s on 16 vCPUs (AMD EPYC).", "Together these used 48 vCPU-minutes."]}}